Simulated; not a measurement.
{"formula": "Cu6Ga2Al", "space_group": "C2/m", "property": "orbital make-up of the electronic states", "method": {"name": "r²SCAN, with Löwdin's projections of the states", "program": "our DFT code", "known_error": "In our tests on 61 crystals, our DFT code and VASP agreed within 0.05 eV on a centre and 1 point on a share nine times in ten, but another choice of orbitals often changes a share by 10 to 60% of itself, and typically moves a centre by 0.1 eV, or by 0.3 for an early metal's d and 0.7 for a metal's p."}, "notes": ["Our DFT code projects the states on free atoms' orbitals, made orthogonal by Löwdin's method, and our own script averages over energy, so counts and shares are approximate.", "A shell's centre is the mean energy of the middle 80% of its filled states, over all its element's atoms, and its marks are the means around their 10% and 90% points. Its count includes its share of the bonds, so a formally empty shell has one too.", "Energies are from the Fermi level, and states are counted down to −12 eV, or −17 for Ga 4s, Ga 4p and Al 3p. A shell may have gaps between its marks, so its centre is a mean and needn't be a level. Weight in a distant band can pull a mark far out, and the centre too.", "Densities of states are of both spins, and are converged to about 5%, except beside narrow peaks and in dips. Those at the Fermi level are averaged over about 0.1 eV, so beside a steep edge they take in its tail.", "The rest of the states lies in shells that aren't named, such as most elements' outer s, or in no orbital, as between the atoms. Most metals' empty p shells aren't projected on, so their neighbours' counts and shares take in part of that weight."], "structure": {"cell": {"a": 7.866, "b": 3.799, "c": 7.725, "beta": 103.54}, "sites": [["Cu", "4i", 0.0006, 0, 0.6652], ["Cu", "4i", 0.3317, 0, 0.1089], ["Cu", "4i", 0.3346, 0, 0.4434], ["Ga", "4i", 0.3291, 0, 0.7634], ["Al", "2a", 0, 0, 0]], "relaxed_in": "r²SCAN", "starting_structure": "a calculated one from the Alexandria database"}, "values": {"filled_shells": {"Cu 3d": {"electrons_per_atom": 9.7, "centre_eV": -3.61, "lower_mark_eV": -4.9, "upper_mark_eV": -2.4}, "Ga 4s": {"electrons_per_atom": 1.2, "centre_eV": -7.44, "lower_mark_eV": -10.4, "upper_mark_eV": -1.6}, "Ga 4p": {"electrons_per_atom": 2.8, "centre_eV": -4.26, "lower_mark_eV": -7.9, "upper_mark_eV": -0.8}, "Al 3p": {"electrons_per_atom": 2.5, "centre_eV": -4.8, "lower_mark_eV": -9.5, "upper_mark_eV": -0.9}}, "states_at_the_fermi_level_per_eV_per_atom": 0.22, "mean_states_per_eV_per_atom_in_ranges_from_the_fermi_level": {"−1.5 to 0 eV": 0.31, "−0.3 to 0 eV": 0.24, "0 to 0.3 eV": 0.24, "0 to 1.5 eV": 0.25}, "shares_at_the_fermi_level_percent": {"Ga 4p": 32, "Cu 3d": 23, "Al 3p": 11, "Ga 4s": 7, "the rest": 27}, "states_at_the_fermi_level_per_eV_per_atom_of_its_element": {"Cu 3d": 0.077, "Ga 4s": 0.068, "Ga 4p": 0.33, "Al 3p": 0.23}}, "ground_state": {"method": "r²SCAN", "program": "our DFT code", "energy_above_hull_meV_per_atom": 60, "magnetic_order": "none"}, "notes_on_the_results": {"notes": ["Within 1.5 eV of the Fermi level the density of states, per eV and atom and averaged over about 0.1 eV, is highest (0.38) at −1.25 eV. Within 1.5 eV of the Fermi level it is lowest (0.22) at +0.45 eV."]}, "run_times": {"this_property": ["Our DFT code, r²SCAN single point with density of states (9 atoms, 500 k-points, 3,249-point k-mesh for the density of states): 46 s on 16 vCPUs (AMD EPYC)."]}}